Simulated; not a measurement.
{"series": "Scattering at one chosen face of each conductor, with about 8 C atoms on each nm², laid at random and annealed", "what_changes": "the conductor, and with it the face", "about": "These values are gathered from the members' own records, and the series may have further members that aren't given here. A pair of members is compared in the methods that have both. The methods disagree on it if two put it in opposite orders, each by more than any stated margin, and it's otherwise too close to tell if one is within that margin. Signs are counted likewise. A percentage is null where the mean size is within the margin. Agreement between methods doesn't show that they're right.", "quantities": [{"quantity": "drift_lost", "methods_and_checks": ["Plane-wave PAW DFT in the DFT code gave the probabilities with which the face reflects each Bloch state at the Fermi level of a half-infinite crystal into each other one. Boltzmann's equation then gave what that costs a current along the face, with the crystal's own band velocities and one mean free path for all states. Nothing is fitted. Structures were relaxed in r²SCAN (with rVV10 under a sheet), in cells about 1 nm wide, but for steps and ordered layers. A learned potential first relaxed any defects and roughness, and annealed or melted any cover that was laid at random, which may have ordered. All methods share those structures. Faces and their endings were chosen by their geometry, and not by their energies. drift_lost is 0 for a face that keeps every electron's velocity along it, and 1 for a diffuse one, and it passes 1 where electrons are turned back. One minus it is the specularity that gives a thick film the same resistivity under Fuchs' boundary condition on this crystal's own Fermi surface. That isn't the one that the free-electron formula would fit, nor the share that keeps its wavevector. The added resistivity times the thickness is for one such face on a film that is much thicker than the mean free path, and doesn't depend on that path. Both are means over the current's directions in the face, unless one is named. A point defect's cross-section is the rise in drift_lost over the flat bare face's, times the area for each defect. The atoms are frozen. Left out are roughness on scales beyond the cell, any conduction by surface states or by a covering layer itself, collisions while an electron lingers at the face, and a thin film's own quantised bands. This method missed its lab check. The main method differed from 14 measured rises in resistivity of thin single-crystal films, of 6 elemental metals, by a factor of 1.8 on average (all too low), with a guessed roughness or cover and the other face diffuse. In the one magnet it was over fourfold too low. It differed from 12 measured effects of covering or roughening a face by a factor of 2.0 on average, and on differences between one metal's covers did hardly better than predicting none. Nearly all of those measurements are from one laboratory. No compound has a firm check. Earlier calculations of scattering at faces missed too. For adsorbates in eight small cells, a cutoff of 570 eV, a thicker slab and a denser self-consistent mesh each moved drift_lost by at most 1.5%, four times the summed k-points by at most 3% (but one bare face's by 7%), and a deeper and finer relaxation by at most 6%. Cells 1.5 times as wide moved it by at most 3% for four rough faces and by +13% for an oxidised one, and raised four lone adsorbates' cross-sections by 0 to 23%. A smearing of 0.2 eV can itself change a face's reflections. Quantum wave packets, in tight-binding models fitted to DFT, were run on wide unrelaxed films 4 to 10 nm thick, with a lifetime of 15 fs. Their rise over the bulk's resistivity was the following multiple of this model's for the same finite film: 1.07 to 1.4 for rough Cu(111) and Cu(100), 1.4 to 1.6 for rough Rh(111), 1.6 to 2.4 for rough Mo(100), 0.8 to 0.9 for flat Cu(111), 1.2 to 1.3 for flat Rh(111), and 1.6 to 1.9 for flat Mo(100). On flat Cu(100) they gave a rise of 2 to 4%, where this model gives under 0.5%."], "members": [{"member": "Al(111)", "r²SCAN": 0.915, "PBEsol": 0.924, "LAK": 0.915}, {"member": "Co(0001)"}, {"member": "CoAl(110)"}, {"member": "CoSi2(111), ending in Si that lies 0.77 Å above the next layer, of Co", "note": "Its two samples' drift_lost differs by 0.08.", "r²SCAN": 0.798, "PBEsol": 0.805, "LAK": 0.792}, {"member": "CuAl2(110), ending in Al that lies 1.35 Å above the next layer, of Al (cut 1)", "note": "Its two samples' drift_lost differs by 0.08.", "r²SCAN": 0.897, "PBEsol": 0.903, "LAK": 0.886}, {"member": "Ir(111)", "r²SCAN": 0.819, "PBEsol": 0.831, "LAK": 0.817, "PBEsol+SOC": 0.847}, {"member": "IrAl(110)", "note": "Its two samples' drift_lost differs by 0.06. Its own record has a doubt."}, {"member": "Mo(110)", "r²SCAN": 0.754, "PBEsol": 0.771, "LAK": 0.753}, {"member": "NiAl(110)", "r²SCAN": 1.065, "PBEsol": 1.06, "LAK": 1.054}, {"member": "NiSi(010)", "note": "Its two samples' drift_lost differs by 0.10.", "r²SCAN": 0.728, "PBEsol": 0.738, "LAK": 0.715}, {"member": "NiSi2(111), ending in Si that lies 0.78 Å above the next layer, of Ni", "note": "Its two samples' drift_lost differs by 0.09.", "r²SCAN": 0.744, "PBEsol": 0.762, "LAK": 0.749}, {"member": "Rh(111)", "r²SCAN": 0.87, "PBEsol": 0.88, "LAK": 0.876}, {"member": "RhAl(110)", "note": "Its two samples' drift_lost differs by 0.09. Its own record has a doubt."}, {"member": "Ru(0001)", "r²SCAN": 0.81, "PBEsol": 0.812, "LAK": 0.802}, {"member": "RuAl(110)", "r²SCAN": 0.621, "PBEsol": 0.636, "LAK": 0.626}, {"member": "TiSi2(001)", "note": "In this cell the flat bare face is reconstructed, with its outermost atoms 0.16 Å rms off the crystal's period. It may differ in another cell or when warm.", "r²SCAN": 0.812, "PBEsol": 0.812, "LAK": 0.815}, {"member": "W(110)", "note": "Its two samples' drift_lost differs by 0.10.", "r²SCAN": 0.689, "PBEsol": 0.729, "LAK": 0.671}]}, {"quantity": "one face's added resistivity times the film's thickness, in µΩ cm nm", "methods_and_checks": ["Plane-wave PAW DFT in the DFT code gave the probabilities with which the face reflects each Bloch state at the Fermi level of a half-infinite crystal into each other one. Boltzmann's equation then gave what that costs a current along the face, with the crystal's own band velocities and one mean free path for all states. Nothing is fitted. Structures were relaxed in r²SCAN (with rVV10 under a sheet), in cells about 1 nm wide, but for steps and ordered layers. A learned potential first relaxed any defects and roughness, and annealed or melted any cover that was laid at random, which may have ordered. All methods share those structures. Faces and their endings were chosen by their geometry, and not by their energies. drift_lost is 0 for a face that keeps every electron's velocity along it, and 1 for a diffuse one, and it passes 1 where electrons are turned back. One minus it is the specularity that gives a thick film the same resistivity under Fuchs' boundary condition on this crystal's own Fermi surface. That isn't the one that the free-electron formula would fit, nor the share that keeps its wavevector. The added resistivity times the thickness is for one such face on a film that is much thicker than the mean free path, and doesn't depend on that path. Both are means over the current's directions in the face, unless one is named. A point defect's cross-section is the rise in drift_lost over the flat bare face's, times the area for each defect. The atoms are frozen. Left out are roughness on scales beyond the cell, any conduction by surface states or by a covering layer itself, collisions while an electron lingers at the face, and a thin film's own quantised bands. This method missed its lab check. The main method differed from 14 measured rises in resistivity of thin single-crystal films, of 6 elemental metals, by a factor of 1.8 on average (all too low), with a guessed roughness or cover and the other face diffuse. In the one magnet it was over fourfold too low. It differed from 12 measured effects of covering or roughening a face by a factor of 2.0 on average, and on differences between one metal's covers did hardly better than predicting none. Nearly all of those measurements are from one laboratory. No compound has a firm check. Earlier calculations of scattering at faces missed too. For adsorbates in eight small cells, a cutoff of 570 eV, a thicker slab and a denser self-consistent mesh each moved drift_lost by at most 1.5%, four times the summed k-points by at most 3% (but one bare face's by 7%), and a deeper and finer relaxation by at most 6%. Cells 1.5 times as wide moved it by at most 3% for four rough faces and by +13% for an oxidised one, and raised four lone adsorbates' cross-sections by 0 to 23%. A smearing of 0.2 eV can itself change a face's reflections. Quantum wave packets, in tight-binding models fitted to DFT, were run on wide unrelaxed films 4 to 10 nm thick, with a lifetime of 15 fs. Their rise over the bulk's resistivity was the following multiple of this model's for the same finite film: 1.07 to 1.4 for rough Cu(111) and Cu(100), 1.4 to 1.6 for rough Rh(111), 1.6 to 2.4 for rough Mo(100), 0.8 to 0.9 for flat Cu(111), 1.2 to 1.3 for flat Rh(111), and 1.6 to 1.9 for flat Mo(100). On flat Cu(100) they gave a rise of 2 to 4%, where this model gives under 0.5%."], "members": [{"member": "Al(111)", "r²SCAN": 8.67, "PBEsol": 8.25, "LAK": 8.85}, {"member": "Co(0001)"}, {"member": "CoAl(110)"}, {"member": "CoSi2(111), ending in Si that lies 0.77 Å above the next layer, of Co", "note": "Its two samples' drift_lost differs by 0.08.", "r²SCAN": 15.07, "PBEsol": 14.96, "LAK": 15.08}, {"member": "CuAl2(110), ending in Al that lies 1.35 Å above the next layer, of Al (cut 1)", "note": "Its two samples' drift_lost differs by 0.08.", "r²SCAN": 11.74, "PBEsol": 11.28, "LAK": 11.9}, {"member": "Ir(111)", "r²SCAN": 4.8, "PBEsol": 4.88, "LAK": 4.84, "PBEsol+SOC": 5.28}, {"member": "IrAl(110)", "note": "Its two samples' drift_lost differs by 0.06. Its own record has a doubt."}, {"member": "Mo(110)", "r²SCAN": 7.94, "PBEsol": 7.9, "LAK": 8.2}, {"member": "NiAl(110)", "r²SCAN": 14.75, "PBEsol": 14.59, "LAK": 14.67}, {"member": "NiSi(010)", "note": "Its two samples' drift_lost differs by 0.10.", "r²SCAN": 15.78, "PBEsol": 16.05, "LAK": 15.55}, {"member": "NiSi2(111), ending in Si that lies 0.78 Å above the next layer, of Ni", "note": "Its two samples' drift_lost differs by 0.09.", "r²SCAN": 22.56, "PBEsol": 21.59, "LAK": 23.46}, {"member": "Rh(111)", "r²SCAN": 4.51, "PBEsol": 4.59, "LAK": 4.53}, {"member": "RhAl(110)", "note": "Its two samples' drift_lost differs by 0.09. Its own record has a doubt."}, {"member": "Ru(0001)", "r²SCAN": 5.79, "PBEsol": 5.84, "LAK": 5.75}, {"member": "RuAl(110)", "r²SCAN": 6.77, "PBEsol": 6.91, "LAK": 6.86}, {"member": "TiSi2(001)", "note": "In this cell the flat bare face is reconstructed, with its outermost atoms 0.16 Å rms off the crystal's period. It may differ in another cell or when warm.", "r²SCAN": 13.33, "PBEsol": 13.4, "LAK": 13.33}, {"member": "W(110)", "note": "Its two samples' drift_lost differs by 0.10.", "r²SCAN": 10.02, "PBEsol": 9.78, "LAK": 10.94, "PBEsol+SOC": 11.53}]}]}